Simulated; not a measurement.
{"defect": "interstitial Na", "place": "1.6 Å into the amorphous SiO₂ from interface 2, monoclinic HfO₂(001) over amorphous SiO₂", "stack": "monoclinic HfO₂(001) on amorphous SiO₂", "series": ["interstitial Na in a stack of monoclinic HfO₂(001) on amorphous SiO₂, by its depth at interface 2, monoclinic HfO₂(001) over amorphous SiO₂"], "model": "The clean cell has 267 atoms and is 11.5 × 11.6 Å in the plane. It repeats 13 Å of monoclinic HfO₂ and 14 Å of amorphous SiO₂, with no vacuum. The periodic stack has 13 Å of monoclinic HfO₂(001), at its own lattice, and 14 Å of amorphous SiO₂, with two abrupt interfaces and no hydrogen. The glass was melted and quenched between the crystal's faces, with springs to keep the crystal whole, on the learned potential NEP89, and then annealed on the learned potential PET-MAD, while a restraint kept the layers from polarising along the normal. This one was chosen from 8 that r²SCAN relaxed, by their energies, gaps, built-in fields and odd coordinations. r²SCAN aged it by keeping whichever of 377 local disturbances lowered it, and relaxed its atoms and its period. It is one model of many possible local structures.", "method": "Plane-wave PAW DFT in our DFT code, with waves that fade out about a cutoff of 510 eV and end at 561, the one k-point (¼, ¼, ¼) and 0.01 eV of Gaussian smearing. The meta-GGA r²SCAN and the screened hybrid HSE06 each relaxed all the atoms, at a fixed lattice. The learned potential PET-MAD, which knows no charge, relaxed 68 starts near this site and proposed 26 forms. Rough neutral single points, and then the relaxed states' orbitals, suggested which charges could be stable with the Fermi level between about -0.6 and 6.9 eV on HSE06's scale below. No charge past ±4 was tried, nor past ±2 in a cell that differs from the clean one only by an O atom or an added H. r²SCAN relaxed the likeliest forms, and some that were built by rule, with the charge +1 or 0. In each charge that it held, it also relaxed any new form among the lowest two that another learned potential found from those forms and 32 or more distortions. That search had two rounds, whose starts and forms are counted together, repeats included. The second had more and other distortions, and handed up to twice as many forms to r²SCAN. HSE06 relaxed the lowest of them and further starts, with the charge +1 or 0. Each charge's lowest state was then solved again, in every functional, with a free spin and a search for lower electronic states. A charge counts only if it stays at the defect. Its periodic images are removed by this study's own solution of Komsa and Pasquarello's model, with a Gaussian charge and a fitted dipole between layers of calculated permittivity, lined up at the far atoms. As a check, HSE06 relaxed each state again in a cell of twice the area, without that search. A layer's band edges are calculated apart, in the same functional on a k-mesh, and lined up by the potential at its inner atoms. They are the bulk material's, and lack a thin layer's confinement, though a monolayer's are those of the lone sheet. A crystal's have r²SCAN's shift from spin–orbit coupling, which nothing else has, and a glass's lie in the tails of its bands. No energy has vibrations or temperature.", "known_errors": "Against 10 measured levels of dangling bonds at Si and SiC under SiO₂, HSE06 was 0.58 eV off on average (28% of the gap). That failed our check, as it did no better between like cases than predicting no change. On Si its +1/0 levels were on average 0.31 eV too low (28%), and its 0/−1 levels 0.13 eV too high (12%). On SiC those of a C adatom over a second-layer C, which may not be the measured centre, were 2.01 eV too high (62%). Against 46 measured levels of main-group defects in bulk crystals, placed in the middle of such stacks' channels, HSE06 gave a value for 43, and was 0.13 eV off on average (7% of the gap). That missed our marks, but beat predicting no change between like cases. Against 24 measured levels of transition metals placed likewise, HSE06 was 0.18 eV off on average (13% of the gap). That passed our check. Against 9 measured levels in insulators, which are less surely assigned, HSE06 gave a value for 7, and was 0.54 eV off on average (8% of the insulator's calculated gap), mostly too low. That missed our marks, but beat predicting no change between like cases. Against 36 measured valence offsets at insulators, HSE06 was 0.73 eV off on average (36% of their size), mostly too low. That missed our marks, but beat predicting no change between like cases. HSE06's isotropic hyperfine couplings were a median of 22% from 9 measured ones. That missed our marks, but beat predicting no change between like cases. This stack's HSE06 barrier for holes from monoclinic HfO₂ into amorphous SiO₂, as a mean over its interfaces, is 0.44 eV (43%) under the median of 2 laboratories' measurements. A 4×4 k-mesh moved r²SCAN's formation energies of seven defects by up to 0.03 eV (about 1%) in a stack on Si that is 12 Å wide, and a Si vacancy's by 0.18 eV (about 5%) in one of 11 Å. The search for forms had one round unless the method says two, and it can miss a lower one, above all in a glass. After one round, a harder search put some charge over 0.1 eV lower in r²SCAN in 18 of 70 random defects, by 0.55 eV on average (19% of those formation energies) and up to 1.3. After two, a third round did so in 8 of 50 others, by 0.47 eV on average (23% of those formation energies) and up to 1.0. A state with fewer than two unpaired electrons had our DFT code's light search for lower electronic states, and its standard one lowered none of 180 such states. In 139 defects, VASP's r²SCAN levels on the same structures differed by 0.02 eV on average (0.8% of the first layer's HSE06 gap).", "notes": ["None of the other charges that were tried gave HSE06 a deep level in that range. This cell can't show a shallow level.", "The defect may have further levels in its own layer's wider gap, since a charge whose orbital lies in the bands of monoclinic HfO₂ can't be kept on it here."], "conventions": "Edges, levels and orbitals count from each functional's own valence edge of monoclinic HfO₂, where that layer comes nearest to the defect. A formation energy has the Fermi level there, and exchanges atoms with bcc Na. A solid element has its r²SCAN structure, a dense k-mesh, and no spin unless it's Cr, Mn, Fe, Co or Ni. A hybrid's energy for a metal is a doubtful zero, as the program often warned there of an unstable state, and its search lowered Co and Ni by 0.1 to 0.3 eV an atom. Atoms keep their numbers in the clean stack. The near atoms' places count from the defect's centre, with z across the layers. Each is at its periodic image nearest that, so a bond may cross the cell's edge. An IAO charge is an atom's charge in our DFT code's intrinsic atomic orbitals.", "band_edges_eV": {"HSE06": {"monoclinic HfO₂": {"valence": 0.0, "conduction": 5.68}, "amorphous SiO₂": {"valence": -0.61, "conduction": 6.86}}, "HISS": {"monoclinic HfO₂": {"valence": 0.0, "conduction": 6.51}, "amorphous SiO₂": {"valence": -0.67, "conduction": 7.87}}, "TASK": {"monoclinic HfO₂": {"valence": 0.0, "conduction": 5.51}, "amorphous SiO₂": {"valence": -0.54, "conduction": 7.96}}, "r²SCAN": {"monoclinic HfO₂": {"valence": 0.0, "conduction": 4.58}, "amorphous SiO₂": {"valence": -0.5, "conduction": 5.86}}, "G₀W₀ from HSE06, in the bulk crystal, on HSE06's scale, with no like correction to the defect's levels": {"known_error": "G₀W₀'s edges aren't shown to be better than the hybrids'. It has no vertex terms or vibrations, its gap of Si is 1.41 eV, or 26% over the 1.12 measured at room temperature, and a start from r²SCAN made seven crystals' gaps 6 to 15% narrower.", "monoclinic HfO₂": {"valence": -0.84, "conduction": 5.76}}}, "lowest held charges as the Fermi level rises through the gap of monoclinic HfO₂": {"HSE06": ["+1"], "HISS": ["+1"], "TASK": ["+1"], "r²SCAN": ["+1"]}, "charge_states": [{"charge": "+1", "formation_energy_eV": {"HSE06": -5.74, "HISS": -6.52, "r²SCAN": -5.17}, "in_HSE06": {"net_spin_moment_mu_B": 0, "atoms": [{"atom": "Na268", "bonds_angstrom": {"O209": 2.333, "O203": 2.385, "O207": 2.393, "O148": 2.662, "O131": 2.74}, "iao_charge": 0.85}], "new_bonds_angstrom": {"O131–Na268": 2.74, "O148–Na268": 2.66, "O203–Na268": 2.39, "O207–Na268": 2.39, "O209–Na268": 2.33}, "largest_move_of_a_host_atom_angstrom": {"within 5 Å": 0.21, "beyond": 0.07}, "included_correction_for_periodic_images_eV": 0.11, "near_atoms_angstrom": {"Na268": [0.0, 0.0, 0.0], "O209": [-1.6, 0.32, 1.67], "O203": [-1.01, -2.05, 0.69], "O207": [1.44, 1.77, 0.73], "O148": [2.55, -0.17, -0.73], "O131": [0.86, -1.18, 2.32], "Si173": [2.83, 1.06, 0.32], "O208": [1.52, -2.48, -1.15], "O144": [-3.12, 0.05, -0.41], "O132": [-0.92, -2.49, -1.87], "Hf4": [-1.04, -1.59, 2.65], "Si180": [-3.12, -0.13, 1.19], "Si188": [-1.24, -3.16, -0.41], "Si182": [2.93, -1.73, -1.05], "O243": [-1.0, 2.97, 1.7], "Si156": [0.55, -2.66, -2.45], "O258": [3.49, 0.45, 1.73]}}, "change of HSE06's formation energy in a cell of twice the area, eV": 0.0, "higher_forms_without_the_electronic_search": {"r²SCAN": [{"eV_higher": 0.58, "net_spin_moment_mu_B": 0, "new_bonds_angstrom": {"O136–Na268": 2.65, "O215–Na268": 2.31, "O221–Na268": 2.37, "O247–Na268": 2.34, "O254–Na268": 2.6}}, {"eV_higher": 0.83, "net_spin_moment_mu_B": 0, "new_bonds_angstrom": {"O148–Na268": 2.57, "O222–Na268": 2.55}}]}}], "charges_tried_and_not_held": {"HSE06": {"0": "an electron lay in the stack's own empty states, wholly or in part"}, "r²SCAN": {"0": "an electron lay in the stack's own empty states, wholly or in part"}}, "agreement_of_the_functionals": {"formation_energies_of_one_sign": "1 of 1"}, "run_times": ["r²SCAN relaxation in our DFT code (267 atoms): 128 s on 16 vCPUs (AMD EPYC).", "search of the defect's forms with the learned potential PET-MAD, 2 runs (268 atoms): 397 to 458 s each on 16 vCPUs (AMD EPYC).", "r²SCAN single point with a search for lower states in our DFT code (267 atoms): 174 s on 32 vCPUs (AMD EPYC).", "r²SCAN rough single points on the proposed forms in our DFT code, 4 runs (268 atoms): 88 to 335 s each on 16 vCPUs (AMD EPYC 9755, Intel Xeon 6975P-C).", "r²SCAN relaxation in our DFT code, 12 runs (268 atoms): 14 to 43 s each on one H100.", "relaxations with a learned potential, and not DFT, 2 runs (268 atoms): 13 to 17 s each on one shared H100.", "r²SCAN single point with a search for lower states in our DFT code (268 atoms): 20 s on one H100.", "HSE06 relaxation in our DFT code (267 atoms): 445 s on 32 vCPUs (AMD EPYC).", "HSE06 single point with a search for lower states in our DFT code (267 atoms): 61 s on one H200.", "HSE06 relaxation in our DFT code, 4 runs (268 to 535 atoms): 26 to 74 s each on one H100.", "HSE06 single point with a search for lower states in our DFT code (268 atoms): 64 s on one H100.", "HISS single point with a search for lower states in our DFT code (268 atoms): 95 s on one H100.", "HISS single point with a search for lower states in our DFT code (267 atoms): 89 s on one H200.", "TASK single point with a search for lower states in our DFT code (268 atoms): 20 s on one H100.", "TASK single point with a search for lower states in our DFT code (267 atoms): 20 s on one H200."]}